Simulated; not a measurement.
{"formula": "MnP4O11", "space_group": "P2_1/c", "property": "dielectric response", "method": {"name": "r²SCAN+U (U = 1.7 eV on Mn) finite displacements for the vibrations and the Born charges, by forces and Berry phases, and HSE06 perturbation theory for the electronic permittivity, at 0 K, in its magnetic order", "program": "dft", "known_error": "In our tests of this method on magnetic insulators in which HSE06 gave a value, most of them with a U, the electronic permittivity was typically 5% from the measured one (12 crystals, whose mean errors reached 10%), and the static one typically 7% (15, many measured at room temperature, whose mean errors reached 21%)."}, "notes": ["Perturbation theory here doesn't take r²SCAN with spin, so the electronic permittivity is HSE06's, on the same structure.", "The indices and the reflectance, at normal incidence, hold well below the gap and above the vibrations, and the polarisability is by Clausius and Mossotti's relation. A single permittivity is a mean over directions, and the single index and the reflectance follow from the mean electronic permittivity. The principal indices are listed lowest first, and the birefringence is their spread.", "Tensors have x along a and y in the plane of a and b, and a Born tensor is that of the atom at its site's listed position, with a row for each direction of the field. An element's sites are numbered in the structure's order.", "The listed frequencies are harmonic, at Γ and transverse, with each degenerate set given once. Stability away from Γ wasn't calculated.", "The remaining notes are on the crystal's structure and ground state.", "In our tests on oxides of divalent Mn or Ni, the gap in r²SCAN with a U was mostly too narrow, by up to 1.8 eV.", "r²SCAN+U can choose the wrong magnetic order, or give one to a crystal that really has none."], "caution": "The crystal's structure or ground state is in some doubt; see the notes after the results.", "values": {"static_permittivity": 5.1, "electronic_permittivity": 2.37, "ionic_permittivity": 2.73, "refractive_index": 1.54, "principal_refractive_indices": [1.523, 1.545, 1.552], "birefringence": 0.029, "reflectance_below_the_gap": 0.045, "electronic_polarisability_Å3_per_formula_unit": 16.4, "static_permittivity_tensor": [[4.23, 0, -0.19], [0, 5.69, 0], [-0.19, 0, 5.37]], "electronic_permittivity_tensor": [[2.32, 0, -0.01], [0, 2.39, 0], [-0.01, 0, 2.41]], "born_charges_e": [{"site": "Mn", "mean": 2.61, "tensor": [[2.73, -0.32, 0.38], [0.05, 2.37, 0.08], [0.06, 0.17, 2.72]]}, {"site": "P1", "mean": 3.62, "tensor": [[3.09, 0.49, 0.22], [-0.38, 4.06, -0.09], [-0.08, -0.2, 3.69]]}, {"site": "P2", "mean": 3.74, "tensor": [[3.07, -0.19, -0.02], [-0.13, 4.27, -0.28], [-0.34, -0.01, 3.88]]}, {"site": "P3", "mean": 3.58, "tensor": [[3.11, -0.49, -0.6], [0.07, 3.87, 0.19], [-0.06, 0.25, 3.76]]}, {"site": "P4", "mean": 3.44, "tensor": [[3.32, -0.25, -0.56], [-0.24, 3.5, 0.03], [0.01, 0.07, 3.49]]}, {"site": "O1", "mean": -1.34, "tensor": [[-1.09, 0.01, -0.34], [0.1, -1.04, 0.28], [-0.3, 0.27, -1.9]]}, {"site": "O2", "mean": -1.36, "tensor": [[-1.1, -0.18, -0.29], [-0.17, -1.22, -0.33], [-0.32, -0.37, -1.75]]}, {"site": "O3", "mean": -1.42, "tensor": [[-1.78, -0.35, 0.39], [-0.47, -1.34, 0.19], [0.42, 0.12, -1.16]]}, {"site": "O4", "mean": -1.41, "tensor": [[-1.83, 0.35, 0.44], [0.4, -1.17, -0.19], [0.5, -0.23, -1.22]]}, {"site": "O5", "mean": -1.65, "tensor": [[-1.09, -0.15, 0.3], [-0.08, -1.05, 0.59], [0.27, 0.55, -2.8]]}, {"site": "O6", "mean": -1.77, "tensor": [[-1.0, 0.17, 0.58], [0.15, -1.0, -0.32], [0.54, -0.3, -3.32]]}, {"site": "O7", "mean": -1.41, "tensor": [[-1.74, 0.42, -0.17], [0.5, -1.34, 0.2], [-0.37, 0.27, -1.15]]}, {"site": "O8", "mean": -1.42, "tensor": [[-1.74, -0.54, -0.19], [-0.6, -1.33, -0.17], [-0.34, -0.22, -1.18]]}, {"site": "O9", "mean": -1.76, "tensor": [[-1.46, -1.0, -0.41], [-1.17, -2.72, -0.65], [-0.32, -0.4, -1.1]]}, {"site": "O10", "mean": -1.65, "tensor": [[-1.47, -0.64, 0.09], [-1.01, -2.59, 0.12], [0.08, 0.07, -0.9]]}, {"site": "O11", "mean": -1.78, "tensor": [[-1.02, -0.39, 0.18], [-0.45, -3.26, 0.5], [0.24, 0.68, -1.06]]}], "infrared_active_frequencies_cm-1": [29, 53, 55, 61, 89, 89, 101, 105, 111, 113, 117, 133, 137, 143, 144, 160, 161, 177, 178, 183, 206, 212, 216, 233, 241, 247, 257, 267, 279, 287, 287, 304, 309, 311, 315, 329, 346, 367, 382, 382, 388, 397, 399, 415, 434, 436, 452, 463, 470, 473, 474, 496, 500, 501, 513, 520, 523, 532, 542, 566, 580, 620, 642, 674, 681, 732, 742, 750, 764, 773, 774, 922, 953, 1007, 1043, 1048, 1058, 1066, 1086, 1122, 1131, 1169, 1173, 1185, 1188, 1288, 1295, 1310, 1311, 1323, 1324, 1337, 1339], "permittivity_that_each_adds": [0.03, 0.01, 0.01, 0.0, 0.01, 0.02, 0.0, 0.0, 0.01, 0.03, 0.0, 0.0, 0.01, 0.0, 0.03, 0.02, 0.0, 0.03, 0.24, 0.12, 0.37, 0.02, 0.0, 0.01, 0.0, 0.02, 0.02, 0.01, 0.0, 0.02, 0.02, 0.11, 0.03, 0.0, 0.02, 0.01, 0.0, 0.01, 0.0, 0.1, 0.0, 0.0, 0.01, 0.17, 0.03, 0.0, 0.17, 0.0, 0.0, 0.1, 0.01, 0.07, 0.08, 0.0, 0.01, 0.0, 0.01, 0.01, 0.01, 0.0, 0.0, 0.01, 0.01, 0.02, 0.02, 0.0, 0.01, 0.02, 0.02, 0.0, 0.01, 0.18, 0.05, 0.07, 0.01, 0.0, 0.04, 0.0, 0.02, 0.0, 0.0, 0.01, 0.01, 0.0, 0.02, 0.01, 0.04, 0.01, 0.0, 0.0, 0.0, 0.0, 0.06], "other_optical_frequencies_cm-1": [38, 47, 51, 51, 63, 77, 78, 88, 94, 98, 99, 108, 117, 117, 131, 132, 138, 142, 149, 167, 170, 176, 191, 199, 201, 209, 225, 234, 258, 265, 271, 280, 280, 301, 310, 317, 318, 333, 349, 351, 370, 375, 380, 393, 399, 401, 403, 406, 421, 429, 434, 441, 450, 459, 468, 479, 495, 519, 536, 543, 564, 575, 584, 586, 621, 642, 661, 676, 728, 736, 764, 772, 779, 779, 937, 937, 953, 1011, 1019, 1059, 1072, 1114, 1115, 1121, 1159, 1170, 1182, 1188, 1296, 1297, 1315, 1316, 1327, 1327, 1340, 1340], "highest_polar_longitudinal_frequency_cm-1": 1406}, "structure": {"cell": {"a": 5.497, "b": 22.481, "c": 7.554, "beta": 109.76}, "sites": [["Mn", "4e", 0.003, 0.1133, 0.3707], ["P", "4e", 0.312, 0.0721, 0.8178], ["P", "4e", 0.3346, 0.679, 0.5546], ["P", "4e", 0.4003, 0.6962, 0.9634], ["P", "4e", 0.4033, 0.0335, 0.2057], ["O", "4e", 0.0857, 0.0745, 0.6475], ["O", "4e", 0.1047, 0.656, 0.4088], ["O", "4e", 0.1927, 0.6835, 0.0402], ["O", "4e", 0.2253, 0.0427, 0.3106], ["O", "4e", 0.2384, 0.0458, 0.9841], ["O", "4e", 0.2717, 0.6956, 0.7348], ["O", "4e", 0.3432, 0.5629, 0.2504], ["O", "4e", 0.3545, 0.1633, 0.4829], ["O", "4e", 0.4236, 0.1362, 0.8844], ["O", "4e", 0.4439, 0.5383, 0.6943], ["O", "4e", 0.4706, 0.7335, 0.4979]], "relaxed_in": "r²SCAN+U (U = 1.7 eV on Mn)", "starting_structure": "a calculated one from the Materials Project"}, "ground_state": {"method": "r²SCAN+U", "program": "dft", "energy_above_hull_meV_per_atom": 0, "magnetic_order": "ferromagnetic", "kind_of_order_is_decided_in_this_method": false}, "notes_on_the_results": {"notes": ["Of the 2.73 that the ions add to the mean permittivity, 0.37 comes from the vibration at 206 cm⁻¹ (kinetic energy 67% Mn and 28% O) and 0.24 from that at 178 cm⁻¹ (71% Mn and 20% O). The polar vibrations' mean frequency, weighted by what each adds and taken over inverse squares, is 273 cm⁻¹. That leaves out those under 113 cm⁻¹, which together add only 0.09.", "The lowest optical vibration's kinetic energy is 63% O, 25% P and 12% Mn, and the highest one's 55% O and 45% P.", "The structure's symmetry forbids piezoelectricity.", "For comparison, the crystal was relaxed again and calculated wholly in PBEsol, with a U of 3.9 eV on Mn. Its volume there is 1.7% larger. Its gap on the k-mesh is then 4.15 eV. That gives a mean electronic permittivity of 2.53 and a static one of 5.44, with the lowest vibration at 29 cm⁻¹. That relaxation, and any run in PBEsol with phonons or Berry phases, count in this record's times, but not in its values.", "The remaining notes are on the crystal's structure and ground state.", "The magnetic order is undecided, since the lowest states are too close to rank with confidence.", "The gap depends on the order: in r²SCAN+U and on the same k-points, another state, with opposed spins and no net moment, has a gap that is 0.10 eV wider."]}, "run_times": {"this_property": ["r²SCAN+U finite-difference Γ-point phonons with their ground state (64 atoms, 12 k-points, spin-polarised): 1.7 h on 16 vCPUs (AMD EPYC).", "r²SCAN+U single point with Berry-phase polarisation, 97 runs (64 atoms, 30 k-points, spin-polarised): 7.9 to 13 min each on 16 vCPUs (AMD EPYC), summing to 17 h.", "HSE06 single point (64 atoms, 6 k-points, spin-polarised): 1.9 min on 16 vCPUs (AMD EPYC).", "HSE06 DFPT permittivity and Born charges with their ground state (64 atoms, 6 k-points, spin-polarised): 37 min on 32 vCPUs (AMD EPYC).", "PBEsol+U single point, 2 runs (64 atoms, spin-polarised): 22 s (12 k-points) and 58 s (60 k-points) on 16 vCPUs (AMD EPYC).", "PBEsol+U relaxation (64 atoms, 12 k-points, spin-polarised, 10 steps): 59 s on 16 vCPUs (AMD EPYC).", "PBEsol+U single point with band energies, 2 runs (64 atoms, 60 k-points, spin-polarised): 87 s (bands at 27 k-points) and 2.2 min (bands at 68 k-points) on 16 vCPUs (AMD EPYC).", "PBEsol+U DFPT Γ-point phonons, permittivity and Born charges with their ground state (64 atoms, 12 k-points, further k-points of its own for the field's response, spin-polarised): 10 min on 16 vCPUs (AMD EPYC).", "Together these used 327 vCPU-hours."]}}